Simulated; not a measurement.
{"formula": "Cu2HfAl", "space_group": "P6_3/mmc", "property": "Bader charges", "method": {"name": "r²SCAN, with Bader's analysis of the density", "program": "our DFT code", "known_error": "In our tests on over 100 crystals, our DFT code's and VASP's mean charges of an element differed by 0.01 e in the median, and by about 0.3 e at most, in perchlorates, where our DFT code's match a calculation with all the electrons."}, "notes": ["A Bader charge is not an oxidation state: in a salt it's usually smaller, and in an alloy it also counts how the atoms share the space.", "Our own script averages the atoms' charges, and gives any maximum of the density on a bond between two like atoms of a non-metal or metalloid to those atoms.", "Electrons between the atoms, as in an electride, count as an atom's unless the density has a maximum there.", "The values leave out spin–orbit coupling."], "values": {"mean_charges_e": {"Cu": -1.43, "Hf": 1.58, "Al": 1.28}, "mean_basin_volumes_Å3": {"Cu": 17.8, "Hf": 14.3, "Al": 9.8}}, "structure": {"cell": {"a": 4.174, "c": 7.926}, "sites": [["Cu", "4f", "1/3", "2/3", 0.589], ["Hf", "2c", "1/3", "2/3", 0.25], ["Al", "2a", 0, 0, 0]], "relaxed_in": "r²SCAN", "starting_structure": "a calculated one from the Open Quantum Materials Database"}, "ground_state": {"method": "r²SCAN", "program": "our DFT code", "energy_above_hull_meV_per_atom": 11, "magnetic_order": "none"}, "run_times": {"this_property": ["Our DFT code, r²SCAN single point with Bader charges (8 atoms, 1,008 k-points): 52 s on 4 vCPUs (Intel Xeon)."]}}